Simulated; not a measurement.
{"formula": "VSe2", "space_group": "P-3m1", "property": "the optical frequencies, with the atoms that move in each", "method": {"name": "lattice dynamics at Γ, starting from the crystal as relaxed in AM05", "program": "VASP 6.6.1", "run_in": "AM05", "as_run": ["VASP calculated the vibrations at Γ from displacements in AM05, for the relaxed crystal, in its magnetic order."], "in_general": "The harmonic frequencies at the zone centre of the primitive cell are calculated in the ground state's own method and magnetic order, for a metal or an insulator. They leave out the longitudinal shift, anharmonicity and the rest of the zone, so they can't show that a crystal is stable. Against 15 or more crystals' measurements, r²SCAN's and HSE06's highest frequency was typically 2 or 3% off, more if soft. Our DFT code gives the force constants, or VASP the forces on displaced atoms, from which our own scripts take them. The scripts impose the crystal's symmetry and the acoustic sum rule, and find the modes.", "caveats": ["The ground state's runs didn't search the filling of the open d or f shell, so a state of lower energy, perhaps with a gap, may have been missed."]}, "notes": ["VASP calculated the vibrations at Γ from displacements in AM05, for the relaxed crystal, in its magnetic order."], "structure": {"cell": {"a": 3.263, "c": 7.388}, "sites": [["V", "1a", 0, 0, 0], ["Se", "2d", "1/3", "2/3", 0.2135]], "relaxed_in": "AM05", "starting_structure": "a calculated one from the Materials Project"}, "values": {"lowest_optical_vibration_at_Γ_in_cm⁻¹": 144, "highest_vibration_at_Γ_without_the_longitudinal_shift_in_cm⁻¹": 371}, "notes_on_the_results": {"notes": ["Optical vibrations at Γ in cm⁻¹, each with the element that has the largest share of its kinetic energy: 144 (×2, 100% Se), 212 (100% Se), 213 (×2, 76% V), 371 (76% V).", "Each element's frequency in cm⁻¹, if one of its atoms moved in every primitive cell, all in step, with the other atoms held, as a root mean square over sites and directions: V 240 and Se 154. That leaves out the forces between an atom and its own copies, the nearest 3.3 Å away, so an atom that moved alone could be far faster. The root mean square of all the frequencies at Γ, with the three acoustic ones as zero, is 187 cm⁻¹."]}, "run_times": {"this_calculation": ["VASP, AM05 forces in one displaced cell for Γ phonons, 3 runs (3 atoms, 3,087 k-points, spin-polarised): 2.6 to 6.2 min each on 16 vCPUs, summing to 13 min."]}}